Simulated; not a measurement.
{"formula": "Ti4FeCu", "space_group": "P4/mmm", "property": "Mössbauer parameters", "of": {"nucleus": "57Fe"}, "method": {"name": "r²SCAN", "program": "dft", "known_error": "In our tests its isomer shifts missed 37 measured ones by 0.07 mm/s on average, and its splittings were typically a quarter off, but far more in FeSi, FeP and FeSe and where d orbitals are nearly degenerate."}, "notes": ["The parameters are for atoms at rest. Velocities are for the γ ray of 14.41 keV. The splitting has the sign of eQVzz, for the excited level's tabulated quadrupole moment Q of +160 mb (Stone, IAEA, INDC(NDS)-0833, 2021).", "The isomer shift is against α-iron, at room temperature, from the density at the nucleus by a straight line that is fitted to the measured shifts of 37 sites.", "The remaining notes are on the crystal's structure and ground state.", "r²SCAN puts the magnetic metals Cr, Fe and Co too low in energy beside many of their compounds, so one that has been made can seem unstable, most of all where that element is among its competing phases."], "values": {"sites": {"Fe": {"isomer_shift_mm_per_s": -0.3, "quadrupole_splitting_mm_per_s": 0.15, "Vzz_1e21_V_per_m2": 0.9, "asymmetry": 0, "Vzz_axis": "along c"}}}, "structure": {"cell": {"a": 2.941, "c": 10.161}, "sites": [["Ti", "2g", 0, 0, 0.3303], ["Ti", "2h", 0.5, 0.5, 0.1447], ["Fe", "1a", 0, 0, 0], ["Cu", "1d", 0.5, 0.5, 0.5]], "relaxed_in": "r²SCAN", "starting_structure": "a calculated one from the Open Quantum Materials Database"}, "ground_state": {"method": "r²SCAN", "program": "dft", "energy_above_hull_meV_per_atom": 36, "magnetic_order": "none"}, "notes_on_the_results": {"notes": ["By Löwdin's projections, Fe's d orbitals hold 7.02 electrons, and dxy + dx²−y² − (dxz + dyz)/2 − dz² is +0.02, with z along the axis of Vzz. These counts move charge from anions to cations, so they compare only between sites with like neighbours, and to about 0.03 electron. A positive imbalance makes Vzz more positive, but uneven p orbitals, which aren't counted, often outweigh it."]}, "run_times": {"this_property": ["r²SCAN single point with electric field gradients (6 atoms, 4,500 k-points): 17 s on 16 vCPUs (AMD EPYC).", "r²SCAN single point with electric field gradients (6 atoms, 2,048 k-points): 27 s on 4 vCPUs (AMD EPYC).", "r²SCAN single point (6 atoms, 972 k-points): 20 s on 4 vCPUs (AMD EPYC).", "Together these used 7.7 vCPU-minutes."]}}